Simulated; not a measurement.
{"formula": "ScMgNiGa", "space_group": "F-43m", "property": "orbital make-up of the electronic states", "method": {"name": "r²SCAN, with Löwdin's projections of the states", "program": "our DFT code", "known_error": "In our tests on 61 crystals, our DFT code and VASP agreed within 0.05 eV on a centre and 1 point on a share nine times in ten, but another choice of orbitals often changes a share by 10 to 60% of itself, and typically moves a centre by 0.1 eV, or by 0.3 for an early metal's d and 0.7 for a metal's p."}, "notes": ["Our DFT code projects the states on free atoms' orbitals, made orthogonal by Löwdin's method, and our own script averages over energy, so counts and shares are approximate.", "A shell's centre is the mean energy of the middle 80% of its filled states, over all its element's atoms, and its marks are the means around their 10% and 90% points. Its count includes its share of the bonds, so a formally empty shell has one too.", "Energies are from the Fermi level, and states are counted down to −12 eV, or −17 for Sc 3d, Ga 4s and Ga 4p. A shell may have gaps between its marks, so its centre is a mean and needn't be a level. Weight in a distant band can pull a mark far out, and the centre too.", "Densities of states are of both spins, and are converged to about 5%, except beside narrow peaks and in dips. Those at the Fermi level are averaged over about 0.1 eV, so beside a steep edge they take in its tail.", "The rest of the states lies in shells that aren't named, such as most elements' outer s, or in no orbital, as between the atoms. Most metals' empty p shells aren't projected on, so their neighbours' counts and shares take in part of that weight.", "The d shell of Sc is wide enough to take in part of the neighbours' states, so its weight in the filled states and at the Fermi level can be too high."], "values": {"filled_shells": {"Sc 3d": {"electrons_per_atom": 2.1, "centre_eV": -1.89, "lower_mark_eV": -4.8, "upper_mark_eV": -0.3}, "Ni 3d": {"electrons_per_atom": 8.9, "centre_eV": -1.56, "lower_mark_eV": -2.3, "upper_mark_eV": -0.8}, "Ga 4s": {"electrons_per_atom": 1.4, "centre_eV": -6.78, "lower_mark_eV": -8.1, "upper_mark_eV": -3.1}, "Ga 4p": {"electrons_per_atom": 3.0, "centre_eV": -2.62, "lower_mark_eV": -4.7, "upper_mark_eV": -0.7}}, "states_at_the_fermi_level_per_eV_per_atom": 0.58, "mean_states_per_eV_per_atom_in_ranges_from_the_fermi_level": {"−1.5 to 0 eV": 0.88, "−0.3 to 0 eV": 0.59, "0 to 0.3 eV": 0.45, "0 to 1.5 eV": 0.36}, "shares_at_the_fermi_level_percent": {"Sc 3d": 36, "Ni 3d": 32, "Ga 4p": 17, "Ga 4s": 1, "the rest": 14}, "states_at_the_fermi_level_per_eV_per_atom_of_its_element": {"Sc 3d": 0.84, "Ni 3d": 0.75, "Ga 4s": 0.034, "Ga 4p": 0.39}}, "structure": {"cell": {"a": 6.377}, "sites": [["Sc", "4a", 0, 0, 0], ["Mg", "4b", 0.5, 0.5, 0.5], ["Ni", "4c", 0.25, 0.25, 0.25], ["Ga", "4d", 0.75, 0.75, 0.75]], "relaxed_in": "r²SCAN", "starting_structure": "a calculated one from the Alexandria database"}, "ground_state": {"method": "r²SCAN", "program": "our DFT code", "energy_above_hull_meV_per_atom": 126, "magnetic_order": "none"}, "notes_on_the_results": {"notes": ["Within 1.5 eV of the Fermi level the density of states, per eV and atom and averaged over about 0.1 eV, is highest (4.00) at the lower end of that range. Within 1.5 eV of the Fermi level it is lowest (0.22) at +1.15 eV."]}, "run_times": {"this_property": ["Our DFT code, r²SCAN single point with density of states (4 atoms, 10×10×10 k-mesh, 18×18×18 k-mesh for the density of states): 37 s on 4 vCPUs (Intel Xeon)."]}}